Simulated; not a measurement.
{"formula": "Pb3Bi2S6", "space_group": "Cmcm", "property": "relaxed structure and ground state", "method": {"name": "PBE+D3", "program": "dft", "in_general": "The crystal is relaxed with density functional theory in a plane-wave PAW code, using PBE+D3, with spin. That is PBE, a GGA functional, with the D3(BJ) correction for dispersion forces. DFT starts from a learned potential's guess (PET-MAD or PET-OMat) where that lies near the starting structure, and from the starting structure too where the guess goes far. A few collinear magnetic orders are tried wherever a moment survives, and the relaxation keeps the starting symmetry unless such an order lowers it. All this is at 0 K, for perfectly ordered crystals, without zero-point energy, spin–orbit coupling or a Hubbard U.", "caveats": ["Spin–orbit coupling, which is left out, may narrow or close this gap. In our tests on 266 insulators with bismuth, pooled over methods from PBE and r²SCAN to hybrids and G₀W₀, it took 0.45 eV off the gap in the median, and up to 1.7.", "The real crystal has Pb and Bi mixed almost equally on two sites. This is an ordered model of it, with Bi on the one that it seems to prefer."]}, "values": {"volume_Å3_per_atom": 25.59, "density_g_per_cm3": 7.27, "formation_energy_eV_per_atom": -0.512, "band_gap_eV": 0.69, "least_direct_gap_eV": 0.69, "magnetic_order": "none"}, "structure": {"cell": {"a": 4.077, "b": 13.399, "c": 20.61}, "sites": [["Pb", "4c", 0, 0.1772, 0.25], ["Bi", "8f", 0, 0.0842, 0.6339], ["Pb", "8f", 0, 0.357, 0.5456], ["S", "4a", 0, 0, 0], ["S", "4c", 0, 0.8255, 0.25], ["S", "8f", 0, 0.2754, 0.1022], ["S", "8f", 0, 0.4499, 0.6655]], "relaxed_in": "PBE+D3", "starting_structure": "a guess, made by exchanging Pb and Bi on two sites of an entry of the Crystallography Open Database", "before_relaxation": {"space_group": "Cmcm", "cell": {"a": 4.09, "b": 13.58, "c": 20.51}, "sites": [["Pb", "4c", 0, 0.1632, 0.25], ["Bi", "8f", 0, 0.082, 0.6428], ["Pb", "8f", 0, 0.3622, 0.5441], ["S", "4a", 0, 0, 0], ["S", "4c", 0, 0.81, 0.25], ["S", "8f", 0, 0.275, 0.087], ["S", "8f", 0, 0.457, 0.673]]}}, "notes_on_the_results": {"notes": ["Relaxed Pb₃Bi₂S₆: space group Cmcm, 22 atoms in the primitive cell, 25.59 Å³ per atom, 7.27 g/cm³", "Neighbours: Pb1 has 8 S (2 at 2.85, 4 at 3.18 and 2 at 3.32 Å). Bi has 6 S at 2.68 to 2.98 Å [BiS₆ octahedron, uneven bonds, angles 85 to 95°]. Pb2 has 6 S at 2.77 to 3.24 Å [PbS₆ octahedron, uneven bonds, angles 85 to 100°]. S1 has 4 Pb at 2.95 Å and 2 Bi at 2.98 Å. S2 has 2 Bi at 2.68 Å and 2 Pb at 2.85 Å. S3 has 2 Bi at 2.85 Å and 4 Pb (2 at 2.94, 1 at 3.24 and 1 at 3.32 Å). S4 has 3 Pb (1 at 2.77 and 2 at 3.18 Å) and 2 Bi at 2.80 Å. The shortest Pb–Pb distance is 3.99 Å.", "DFT ends in this structure both from the starting structure and from a learned potential's guess.", "Formation energy: −0.512 eV per atom, from fcc Pb (space group Fm-3m), rhombohedral Bi (space group R-3m) and orthorhombic S₈ (space group Fddd).", "Magnetism: no moments survive from a start with parallel spins.", "Band gap (PBE+D3): 0.69 eV, direct, at the zone-boundary point k = (0, 1, 0). Spin–orbit coupling, which is left out, may narrow or close this gap. In our tests on 266 insulators with bismuth, pooled over methods from PBE and r²SCAN to hybrids and G₀W₀, it took 0.45 eV off the gap in the median, and up to 1.7. Here k is in the reciprocal axes of the conventional cell."]}, "run_times": {"this_calculation": ["The learned potential PET-MAD, first guess at the structure, which DFT may not use (22 atoms): 9 s on 4 vCPUs (Intel Xeon).", "PBE+D3 single point, 3 runs (22 atoms): from 21 s (24 k-points, spin-polarised) to 24 s (96 k-points) on 4 vCPUs (AMD EPYC), summing to 66 s.", "PBE+D3 relaxation (22 atoms, 40 k-points, 7 steps): 17 s on 16 vCPUs (Intel Xeon).", "PBE+D3 relaxation (22 atoms, 24 k-points, 7 steps): 26 s on 4 vCPUs (AMD EPYC).", "PBE+D3 single point with band energies (22 atoms, 48 k-points, bands at 62 k-points): 11 s on 16 vCPUs (AMD EPYC).", "PBE+D3 single point with band energies (22 atoms, 48 k-points, bands at 13 k-points): 19 s on 4 vCPUs (AMD EPYC).", "s-dftd3, D3 dispersion energies at several volumes (22 atoms): 2 s on 4 vCPUs (AMD EPYC).", "Together these used 16 vCPU-minutes."]}}